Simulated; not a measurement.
{"formula": "CoIr2", "space_group": "Immm", "property": "phonon-limited electrical resistivity", "method": {"name": "An attempt at harmonic phonons and their coupling to each spin's electrons by linear response in PBEsol, without spin–orbit coupling, and then at the Boltzmann equation with the spins held as they came out, whose result our own script scales to the converged plasma energies", "program": "dft"}, "notes": ["Co and Ir are ordered here on sites with like surroundings, over which a real sample may mix them at random. The resistivity is the ordered model's. Scattering by disorder is left out, and can far outweigh the phonons', so the disordered alloy's may be many times higher.", "Magnons and disorder of the spins are left out. They add to the resistivity and mix the two spins' currents, the more so the nearer the ordering temperature is, which isn't calculated here. Spin–orbit coupling, which mixes the spins, is left out too, and may matter with Ir.", "These numbers are for spins that are held in order, which can itself make directions differ. If the real crystal orders only below 300 K, or not at all, then at 300 K its current isn't polarised, and any disordered moments may scatter more than the phonons do.", "It's in PBEsol since we don't run r²SCAN's linear response on magnets.", "The remaining notes are on the crystal's structure and ground state.", "r²SCAN puts the magnetic metals Cr, Fe and Co too low in energy beside many of their compounds, so one that has been made can seem unstable, most of all where that element is among its competing phases.", "r²SCAN can give a metal moments that are too large, or that the real one lacks, and can choose the wrong order."], "caution": "Some of these results are doubtful; see the notes after them.", "values": {"resistivity_300K_microohm_cm": null}, "structure": {"cell": {"a": 2.68, "b": 3.721, "c": 7.92}, "sites": [["Co", "2a", 0, 0, 0], ["Ir", "4i", 0, 0, 0.3352]], "relaxed_in": "r²SCAN", "starting_structure": "a calculated one from the Alexandria database"}, "ground_state": {"method": "r²SCAN", "program": "dft", "energy_above_hull_meV_per_atom": 47, "magnetic_order": "ferromagnetic", "kind_of_order_is_decided_in_this_method": false}, "notes_on_the_results": {"notes": ["No value is given. PBEsol loses or turns 56% of its moments, so the response would be of another state than the ground state's. Either state may be the real one.", "The run's numbers follow all the same. They may be far off.", "The DFT code relaxed the crystal again in PBEsol, starting from the ground state's magnetic order, where its volume is 2.7% smaller. The moments within its atoms' spheres are 54% below the ground state's, and its net moment is 0.72 μB per formula unit, against the ground state's 1.63. Linear response gave its harmonic phonons and their coupling to each spin's electrons, on a mesh that stands for a supercell 11 Å wide.", "With the spins held as they came out, the Boltzmann equation gives a perfect crystal 9.48 μΩ cm from phonons at 300 K, as the inverse of its mean conductivity. It is 8.38 along a, 9.84 along b and 10.5 along c. The mean free path, weighted by the current, is 6.04 nm.", "Carriers, in PBEsol: those of the majority spin have a plasma energy of 4.66 eV and 0.54 states per eV per atom, with λ = 0.39 and λ_tr = 0.41. Those of the minority have a plasma energy of 5.07 eV and 0.56 states per eV per atom, with λ = 0.38 and λ_tr = 0.43. λ_tr counts each collision by how much it turns the current.", "By Ziman's formula, each spin's conductivity goes as its plasma energy squared over λ_tr. If only phonons scatter, and no collision flips a spin, the current's spin polarisation is then −6% in the mean over directions, and runs from −14% to +4% with the direction.", "By Drude's formula, the resistivity is scaled from the plasma energies on the Fermi surface's mesh to the converged ones. On half as many points along each axis of that mesh, it differs by up to 4%. For a spin that carries much of the current, the density of states on the mesh for the Fermi surface is 3% above the converged one, so λ is probably about as much too high. The phonons' own mesh wasn't refined. At q = (0, 0.5, 0.5) and q = (0.5, 0.5, 0) in the reciprocal axes of the cell that is given, where a distortion would double the primitive cell, the phonons are merely interpolated, so an instability there could be missed.", "The remaining notes are on the crystal's structure and ground state.", "The magnetic order is undecided, since the lowest states are too close to rank with confidence."], "on_the_method": {"known_error": "It leaves out magnons and disorder of the spins, and in our tests it gave 0.24 to 0.79 times the measured resistivities of seven magnets that are ordered at 300 K, and Fe's current a polarisation of 21%, against 77% measured in a film (arXiv:2412.20531). Those runs had passed the checks that this one failed."}}, "run_times": {"this_property": ["PBEsol single point (3 atoms, 240 k-points, spin-polarised): 5 s on 4 vCPUs (Intel Xeon).", "PBEsol relaxation (3 atoms, 960 k-points, spin-polarised, 6 steps): 30 s on 4 vCPUs (Intel Xeon).", "PBEsol relaxation (3 atoms, 6,000 k-points, spin-polarised, 5 steps): 23 s on 16 vCPUs (Intel Xeon).", "PBEsol DFPT electron–phonon coupling with its ground state and Boltzmann resistivity (3 atoms, 972 k-points, 36-point q-mesh, 18,432-point fine k- and q-mesh, spin-polarised): 22 min on 60 vCPUs (Intel Xeon).", "Together these used 22 vCPU-hours."]}}